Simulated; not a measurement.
{"formula": "CeWO4Cl", "space_group": "P2_1/c", "property": "relaxed structure and ground state", "method": {"name": "B3LYP", "program": "The DFT code and perhaps", "in_general": "The crystal is relaxed with density functional theory in a plane-wave PAW code, using B3LYP, a hybrid functional that was fitted to molecules, with a fifth of exact exchange, with spin. DFT starts from a learned potential's guess (PET-MAD or PET-OMat) where that lies near the starting structure, and from the starting structure too where the guess goes far. A few collinear magnetic orders are tried wherever a moment survives, and the relaxation keeps the starting symmetry unless such an order lowers it. All this is at 0 K, for perfectly ordered crystals, without zero-point energy, spin–orbit coupling, a Hubbard U or long-range dispersion forces. Here r²SCAN relaxes each crystal first and searches its magnetic orders. B3LYP then relaxes it again on a coarser k-mesh, and its energy is corrected to the usual mesh by the change that r²SCAN shows between the two. In HSE06, where we tested it, that leaves an error of about 2 meV per atom in an insulator, and up to 20 in a metal. Where both functionals give a crystal no moments and a gap of over 0.15 eV, and r²SCAN shows that the coarser mesh displaces its structure, that is corrected in the same way.", "caveats": ["Elemental Ce has several states of the f electrons in B3LYP, and we haven't checked that the lowest is found. So a formation energy is less sure than usual."]}, "notes": ["Ce's 4f electrons are in the valence. Functionals often place such levels poorly, and we haven't tested B3LYP on them.", "Elemental Ce has several states of the f electrons in B3LYP, and we haven't checked that the lowest is found. So a formation energy is less sure than usual."], "structure": {"cell": {"a": 19.976, "b": 6.066, "c": 7.818, "beta": 101.25}, "sites": [["Ce", "4e", 0.1073, 0.1962, 0.1802], ["Ce", "4e", 0.3927, 0.6968, 0.5731], ["W", "4e", 0.1771, 0.7473, 0.4901], ["W", "4e", 0.323, 0.2475, 0.8139], ["O", "4e", 0.1349, 0.0167, 0.4729], ["O", "4e", 0.1367, 0.0114, 0.9097], ["O", "4e", 0.169, 0.6855, 0.7127], ["O", "4e", 0.2341, 0.2448, 0.2433], ["O", "4e", 0.266, 0.7449, 0.0084], ["O", "4e", 0.3308, 0.1843, 0.0443], ["O", "4e", 0.3634, 0.5113, 0.2736], ["O", "4e", 0.3656, 0.516, 0.8387], ["Cl", "4e", 0.0062, 0.7297, 0.6297], ["Cl", "4e", 0.4937, 0.2296, 0.1235]], "relaxed_in": "B3LYP", "starting_structure": "a measured one from the Crystallography Open Database", "before_relaxation": {"space_group": "Pc", "cell": {"a": 19.606, "b": 5.895, "c": 7.801, "beta": 101.47}, "sites": [["Ce", "2a", 0, 0.0523, 0], ["Ce", "2a", 0.2076, 0.447, 0.8499], ["Ce", "2a", 0.5, 0.0542, 0.7458], ["Ce", "2a", 0.7077, 0.4475, 0.1028], ["W", "2a", 0.2817, 0.0029, 0.1087], ["W", "2a", 0.4254, 0.4984, 0.9294], ["W", "2a", 0.7819, 0.0014, 0.9141], ["W", "2a", 0.9262, 0.497, 0.7389], ["O", "2a", 0.2398, 0.276, 0.586], ["O", "2a", 0.2408, 0.2702, 0.1498], ["O", "2a", 0.2746, 0.0764, 0.8788], ["O", "2a", 0.335, 0.494, 0.9282], ["O", "2a", 0.3714, 0.008, 0.673], ["O", "2a", 0.4269, 0.4361, 0.705], ["O", "2a", 0.47, 0.243, 0.0193], ["O", "2a", 0.4741, 0.2338, 0.4542], ["O", "2a", 0.7403, 0.2711, 0.8424], ["O", "2a", 0.7413, 0.2776, 0.3952], ["O", "2a", 0.7705, 0.0649, 0.1379], ["O", "2a", 0.834, 0.487, 0.669], ["O", "2a", 0.8715, 0.028, 0.4291], ["O", "2a", 0.9343, 0.4565, 0.9679], ["O", "2a", 0.9731, 0.239, 0.2623], ["O", "2a", 0.9741, 0.2463, 0.7056], ["Cl", "2a", 0.0917, 0.4903, 0.0445], ["Cl", "2a", 0.1145, 0.0108, 0.8077], ["Cl", "2a", 0.5919, 0.4882, 0.7957], ["Cl", "2a", 0.615, 0.0153, 0.0579]]}}, "values": {"volume_Å3_per_atom": 16.59, "density_g_per_cm3": 6.05, "formation_energy_eV_per_atom": -2.884, "band_gap_eV": 3.42, "least_direct_gap_eV": 3.44, "magnetic_order": "ferromagnetic", "net_spin_moment_μB_per_formula_unit": 1.0, "largest_atomic_spin_moment_μB": 0.96}, "measured": ["The calculation began from the structure of COD 7714752 (Jiao et al., Dalton Transactions, 2023, doi:10.1039/d3dt03640e)."], "notes_on_the_results": {"notes": ["Relaxed CeWO₄Cl: space group P2_1/c, 56 atoms in the primitive cell, 16.59 Å³ per atom, 6.05 g/cm³", "The crystal began in space group Pc with 56 atoms in the primitive cell, and ended within 0.03 Å of this higher symmetry.", "Neighbours: Ce1 and Ce2 have 6 O at 2.50 to 2.61 Å and 3 Cl at 2.98 to 3.26 Å. W1 and W2 have 5 O (4 at 1.75 to 1.83 and 1 at 2.18 Å) [WO₅ trigonal bipyramid]. O1, O2, O7 and O8 have 1 W at 1.82 to 1.83 Å and 2 Ce at 2.50 to 2.56 Å. O3 and O6 have 2 W (1 at 1.82 and 1 at 2.18 Å) (155 to 156° apart) and 1 Ce at 2.61 Å. O4 and O5 have 1 W at 1.75 to 1.76 Å and 1 Ce at 2.50 to 2.51 Å. Cl1 and Cl2 have 3 Ce at 2.98 to 3.26 Å. The shortest Ce–W distance is 3.49 Å, W–W 3.91 Å and Ce–Ce 3.96 Å.", "DFT ends in this structure from the starting structure.", "Formation energy: −2.884 eV per atom, from double hcp Ce (space group P6_3/mmc, ferromagnetic in the lowest state that our search found in B3LYP; B3LYP puts this form 18 meV per atom lower than fcc Ce), bcc W (space group Im-3m), O₂ molecules and Cl₂ molecules.", "Magnetism: ferromagnetic, with a net moment of 1.00 μB per formula unit (μ₀M = 0.100 T). The moments within atomic spheres, whose radii are about 0.4 of each atom's shortest bond and so grow with it, are Ce2 0.96, Ce1 0.95 μB. r²SCAN puts a state with other moments lower, but this is the lowest that B3LYP reached. B3LYP didn't give both parallel and opposed spins in states that can be compared, so no energy between orders is given.", "r²SCAN had relaxed the crystal to 15.85 Å³ per atom.", "The first relaxation, in r²SCAN, raised the symmetry, so B3LYP was also started from the starting structure. That gave no result.", "Band gap (B3LYP): 3.42 eV, from the top of the valence bands at Γ in the majority spin to the bottom of the conduction bands at Γ in the other. The least direct gap within one spin is 3.44 eV, at Γ. On this structure r²SCAN's gap is 0.84 eV, from the zone-boundary point k = (0, 0, 0.5) to Γ, and its least direct gap within one spin is 0.85 eV. Here k is in the reciprocal axes of the conventional cell."]}, "run_times": {"this_calculation": ["The learned potential PET-MAD, first guess at the structure, which DFT may not use (56 atoms): 25 s on 4 vCPUs (AMD EPYC).", "r²SCAN single point, 179 runs (56 atoms): from 3.3 min to 65 min (both of those: 18 k-points, spin-polarised, light settings) on 16 vCPUs, summing to 60 h.", "r²SCAN single point, 12 runs (56 atoms, spin-polarised): from 17 min to 2.3 h (both of those: 50 k-points) on 32 vCPUs, summing to 12 h.", "r²SCAN relaxation, with its SCF unconverged, 12 runs (56 atoms, spin-polarised): from 7.4 min (12 k-points) to 50 min (50 k-points) on 16 vCPUs, summing to 4.7 h.", "r²SCAN relaxation, 12 runs (56 atoms, spin-polarised): from 22 min (12 k-points, 8 steps) to 3.0 h (50 k-points, 8 steps) on 32 vCPUs, summing to 20 h.", "r²SCAN single point, with its SCF unconverged, 19 runs (56 atoms): from 6.1 min (18 k-points, spin-polarised, light settings) to 55 min (50 k-points, spin-polarised) on 16 vCPUs, summing to 6.2 h.", "B3LYP single point, with its SCF unconverged, 5 runs (56 atoms, 4 k-points, spin-polarised): 2.2 to 12 min each on 32 vCPUs, summing to 32 min.", "B3LYP single point, with its SCF unconverged, 6 runs (56 atoms, 4 k-points, spin-polarised): 6.6 to 42 min each on 16 vCPUs, summing to 90 min.", "PBEsol+U single point, with its SCF unconverged, 8 runs (56 atoms, 4 k-points, spin-polarised): 12 to 26 min each on 4 vCPUs (Intel Xeon), summing to 2.5 h.", "PBEsol+U single point, 4 runs (56 atoms, 4 k-points, spin-polarised): 10 to 31 min each on 16 vCPUs, summing to 83 min.", "PBEsol+U search for the lowest filling of the orbitals, with its SCF unconverged, 4 runs (56 atoms, 4 k-points, spin-polarised, light settings): 5.4 to 26 min each on 4 vCPUs, summing to 54 min.", "B3LYP single point, 3 runs (56 atoms, spin-polarised): from 36 min to 3.6 h (both of those: 4 k-points) on 32 vCPUs, summing to 5.0 h.", "B3LYP single point, 2 runs (56 atoms, 4 k-points, spin-polarised): 2.8 to 6.0 h each on 16 vCPUs (Intel Xeon).", "B3LYP relaxation, with its SCF unconverged, 3 runs (56 atoms, 4 k-points, spin-polarised): 5.5 to 22 min each on 32 vCPUs (Intel Xeon), summing to 36 min.", "B3LYP relaxation, with its SCF unconverged (56 atoms, 4 k-points, spin-polarised): 5.2 min on 16 vCPUs (Intel Xeon).", "B3LYP relaxation (56 atoms, 4 k-points, spin-polarised, 9 steps): 9.3 h on 32 vCPUs (Intel Xeon).", "B3LYP relaxation, unfinished (56 atoms, 4 k-points, spin-polarised): 20 h on 16 vCPUs (Intel Xeon).", "r²SCAN single point with band energies, with its SCF unconverged, 6 runs (56 atoms, 50 k-points, spin-polarised): from 19 min (bands at 29 k-points) to 43 min (bands at 102 k-points) on 16 vCPUs, summing to 3.0 h.", "r²SCAN single point with band energies, 3 runs (56 atoms, 50 k-points, spin-polarised): from 31 min to 50 min (both of those: bands at 102 k-points) on 32 vCPUs (AMD EPYC), summing to 1.9 h.", "B3LYP single point with band energies (56 atoms, 9 k-points, bands at 1 k-point, spin-polarised): 42 min on 32 vCPUs (Intel Xeon).", "Together these used 3302 vCPU-hours."]}}